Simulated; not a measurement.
{"formula": "Mn2FeF8", "space_group": "I-42m", "property": "Bader charges", "method": {"name": "r²SCAN+U (U = 1.7 eV on Mn and 2.5 eV on Fe), with Bader's analysis of the density", "program": "our DFT code", "known_error": "In our tests on over 100 crystals, our DFT code's and VASP's mean charges of an element differed by 0.01 e in the median, and by about 0.3 e at most, in perchlorates, where our DFT code's match a calculation with all the electrons."}, "notes": ["A Bader charge is not an oxidation state: in a salt it's usually smaller, and in an alloy it also counts how the atoms share the space.", "Our own script averages the atoms' charges, and gives any maximum of the density on a bond between two like atoms of a non-metal or metalloid to those atoms.", "Electrons between the atoms, as in an electride, count as an atom's unless the density has a maximum there.", "The remaining notes are on the crystal's structure and ground state.", "r²SCAN+U can choose the wrong magnetic order, or give one to a crystal that really has none."], "caution": "The crystal's structure or ground state is in some doubt; see the notes after the results.", "values": {"mean_charges_e": {"Mn": 1.91, "Fe": 2.12, "F": -0.74}, "mean_basin_volumes_Å3": {"Mn": 8.4, "Fe": 7.7, "F": 12.4}}, "structure": {"cell": {"a": 4.714, "c": 11.125}, "sites": [["Mn", "4e", 0, 0, 0.3243], ["Fe", "2a", 0, 0, 0], ["F", "8i", 0.2086, 0.2086, 0.185], ["F", "8i", 0.2372, 0.2372, 0.4385]], "relaxed_in": "r²SCAN+U (U = 1.7 eV on Mn and 2.5 eV on Fe)", "starting_structure": "a calculated one from the Open Quantum Materials Database"}, "ground_state": {"method": "r²SCAN+U", "program": "our DFT code", "energy_above_hull_meV_per_atom": 66, "magnetic_order": "ferrimagnetic", "kind_of_order_is_decided_in_this_method": false}, "notes_on_the_results": {"notes": ["The remaining notes are on the crystal's structure and ground state.", "The ground state's Fermi level lies about 0.5 eV below a gap of about 0.9 eV, with 1 hole between them for every 11 atoms.", "The crystal comes out as a metal with its U, which suits insulators: a U favours moments, and an order of charges or orbitals that would open a gap can be missed."]}, "run_times": {"this_property": ["Our DFT code, r²SCAN+U single point with Bader charges (11 atoms, 864 k-points, spin-polarised): 47 s on 16 vCPUs (AMD EPYC)."]}}